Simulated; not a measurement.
{"molecule": "SiMe3(NEtMe)", "what": "The cross section and rate for the ionisation of (ethylmethylamino)trimethylsilane by electrons, with its polarisability, in the gas", "formula": "C6H17NSi", "ligands": {"Me": "methyl", "NEtMe": "ethylmethylamido"}, "about": "Each species is calculated as one molecule in vacuum, in its lowest form found. Molecules are chosen to fill series, and some have never been made.", "series": ["The ions of Si(NEtMe)X3, in the gas", "The ions of SiMe3X, in the gas"], "method": {"structure": "The lowest form found of the neutral, a singlet, from starts that the learned potential OrbMol-v2 proposed. It was relaxed in ωB97X-D3(BJ), in PySCF.", "cross_section": "The binary-encounter-Bethe (BEB) model of Kim and Rudd (Phys. Rev. A 50, 3954), a formula with no fitted constant, on the binding and kinetic energies of Hartree–Fock orbitals from PySCF 2.15.1. Those are in def2-TZVP. The level with the largest share (99%) of the orbital that ωB97X-D3(BJ)'s ion lacks is moved to ωB97M-V's vertical ionisation energy, as is any that lies above that, and the others keep Hartree–Fock's energies, which are often too deep. The rates depend strongly on those levels, so they're rougher than the peak. It's the total over all the ions that a collision gives, but leaves out excitation followed by autoionisation. Orbitals of like energies are listed together. Atoms beyond Ne have that basis uncontracted, and SBKJC core potentials, after Huo and Kim (Chem. Phys. Lett. 319, 576). Ionisation from those cores is left out.", "on_G₀W₀'s_levels": "The same sum, on ωB97X-D3(BJ)'s orbitals in that basis, with their binding energies from PySCF's G₀W₀ (density-fitted, by analytic continuation), and with no level moved. Each estimates a band of the photoelectron spectrum, without spin–orbit coupling, though beyond about 20 eV a real band often breaks up into satellites. Levels that DFT puts deeper than 40 eV only keep DFT's energies, and are marked so. A level's make-up is Löwdin's, in the free atoms' orbitals.", "dipole_and_polarisability": "ωB97M-V without its VV10 term, in PySCF, with all electrons in x2c-TZVPPall and diffuse functions. The polarisability is the electronic part alone, from the dipole in small static fields."}, "checks_against_measurements": ["On 13 measured peak cross sections of main-group molecules (etchants, CO2 and halides of Si, Ga, Ge and Sn), BEB on Hartree–Fock's levels is off by a mean of 1.54 Å² (20.6%), and it misses the limits that were set beforehand (20% in values, 50% in their differences, and 85% of those with the right sign). Its mean signed error is -9.8%, and its largest is 3.71 Å². Its differences between related molecules are 38% off, and 10 of the 11 that are clearly not zero have the right sign. On those 13, BEB on G₀W₀'s levels is off by 22.7%, and misses the limits too. On 7 more (alcohols, oxides of nitrogen and C2H2), which are too few to judge, the two are off by 12.5% and 20.6%, or 16.1% and 19.5% with a rough value for SiMe4.", "The rates, and the cross sections away from the peak, aren't checked.", "On 240 measured photoelectron bands up to 20 eV, of 50 small closed-shell molecules with no metal (matched in order), G₀W₀ is off by a mean of 0.24 eV (1.6%) and at most 1.0 eV, which passes the limit of 3% that was set beforehand. On 58 measured first bands of closed shells, many with heavy atoms, G₀W₀ is off by a mean of 0.15 eV (1.3%) and at most 0.5 eV, which passes the limit of 3% that was set beforehand. Radicals' aren't checked.", "On 16 measured polarisabilities (of hydrides, halides, three metallocenes and OsO4), ωB97M-V is off by a mean of 0.31 Å³ (3.6%), which passes the limit of 6% that was set beforehand, as do its trends. It had no case like this one, so this counts as unchecked."], "vertical_ionisation_energy_eV": {"ωB97M-V": 7.9, "PBE0-D3(BJ)": 7.68, "r²SCAN-D4": 7.56, "B2GP-PLYP-D3(BJ)": 7.89, "CCSD(T)": 7.99}, "Hartree–Fock_orbitals_[binding_eV,kinetic_eV,electrons]": [[9.2, 42.9, 2, "moved to the ionisation energy"], [11.7, 29.1, 4], [12.4, 35.0, 2], [13.1, 32.4, 2], [13.9, 30.7, 2], [14.3, 27.4, 6], [14.7, 27.0, 4], [15.0, 25.1, 4], [15.3, 25.6, 2], [16.0, 26.9, 2], [16.4, 24.7, 2], [17.0, 28.4, 2], [18.2, 27.5, 2], [21.9, 35.4, 2], [24.4, 37.1, 2], [24.9, 33.0, 4], [26.1, 28.9, 2], [27.2, 36.5, 2], [32.4, 45.1, 2], [305.1, 435.9, 12], [422.3, 601.8, 2]], "BEB_cross_section_Å²": {"8 eV": 0.0171, "10 eV": 0.406, "12 eV": 0.836, "15 eV": 2.41, "20 eV": 7.41, "30 eV": 14.8, "50 eV": 20.9, "70 eV": 22.2, "100 eV": 21.6, "200 eV": 17.0, "500 eV": 9.87, "1000 eV": 5.96}, "its_peak": {"eV": 74, "Å²": 22.2}, "BEB_rate_coefficient_for_Maxwellian_electrons_m³_per_s": {"kT = 2 eV": {"value": 5.8e-16, "with_the_methods'_highest_and_lowest_ionisation_energies": [5.6e-16, 6.9e-16]}, "kT = 3 eV": {"value": 4.2e-15, "with_the_methods'_highest_and_lowest_ionisation_energies": [4.1e-15, 4.6e-15]}, "kT = 5 eV": {"value": 2.7e-14, "with_the_methods'_highest_and_lowest_ionisation_energies": [2.7e-14, 2.8e-14]}, "kT = 10 eV": {"value": 1.5e-13, "with_the_methods'_highest_and_lowest_ionisation_energies": [1.5e-13, 1.5e-13]}}, "on_G₀W₀'s_levels": {"G₀W₀_levels_[binding_eV,kinetic_eV,electrons,make-up]": [[8.2, 44.1, 2, "66% N 2p"], [10.9, 29.7, 4, "66% C 2p"], [11.6, 35.9, 2, "38% C 2p, 28% H 1s"], [12.4, 33.0, 2, "49% C 2p, 38% H 1s"], [13.1, 31.3, 2, "60% C 2p, 31% H 1s"], [13.5, 28.1, 6, "59% C 2p, 36% H 1s"], [13.8, 27.7, 4, "60% C 2p, 34% H 1s"], [14.3, 25.7, 6, "58% C 2p, 33% H 1s"], [14.9, 27.7, 2, "56% C 2p, 22% H 1s"], [15.2, 24.1, 2, "60% C 2p, 22% H 1s"], [15.7, 29.1, 2, "54% C 2p, 21% H 1s"], [16.7, 28.0, 2, "45% C 2p, 21% N 2p"], [19.6, 36.1, 2, "29% H 1s, 25% C 2s"], [21.6, 38.2, 2, "40% C 2s, 33% H 1s"], [21.9, 33.8, 4, "50% C 2s, 36% H 1s"], [22.9, 29.1, 2, "48% C 2s, 32% H 1s"], [23.9, 37.4, 2, "53% C 2s, 27% H 1s"], [27.5, 45.5, 2, "42% N 2s, 27% C 2s"], [279.2, 435.5, 12, "99% C 1s", "DFT's"], [391.2, 601.4, 2, "100% N 1s", "DFT's"]], "BEB_cross_section_Å²": {"10 eV": 0.307, "12 eV": 0.934, "15 eV": 3.24, "20 eV": 9.02, "30 eV": 17.2, "50 eV": 23.6, "70 eV": 24.7, "100 eV": 23.8, "200 eV": 18.6, "500 eV": 10.7, "1000 eV": 6.46}, "its_peak": {"eV": 71, "Å²": 24.7}, "BEB_rate_coefficient_for_Maxwellian_electrons_m³_per_s": {"kT = 2 eV": 6.2e-16, "kT = 3 eV": 4.9e-15, "kT = 5 eV": 3.2e-14, "kT = 10 eV": 1.7e-13}, "agreement": "Its first level, at 8.23 eV, is 4% above ωB97M-V's vertical ionisation energy. Its peak is 11% above that on Hartree–Fock's levels, and its rate at kT = 3 eV is 17% above theirs."}, "in_ωB97M-V": {"dipole_moment_D": 0.35, "mean_polarisability_Å³": 16.3}, "atoms_in_ωB97X-D3(BJ)_Å": "Si 0.000 0.000 0.000; C -1.050 -0.273 1.533; H -0.421 -0.492 2.412; H -1.660 0.615 1.764; H -1.737 -1.124 1.396; C 1.096 1.493 0.265; H 0.515 2.403 0.484; H 1.760 1.309 1.125; H 1.731 1.692 -0.612; C 1.060 -1.524 -0.246; H 1.697 -1.693 0.638; H 1.716 -1.410 -1.124; H 0.455 -2.433 -0.391; C -2.439 2.287 -1.132; C -1.301 1.598 -1.889; N -0.970 0.263 -1.413; C -1.920 -0.763 -1.801; H -3.363 1.689 -1.160; H -2.169 2.438 -0.074; H -2.665 3.273 -1.569; H -1.562 1.530 -2.962; H -0.399 2.227 -1.838; H -2.030 -0.798 -2.901; H -2.929 -0.620 -1.368; H -1.564 -1.753 -1.478", "run_times": ["ωB97X-D3(BJ) relaxations of a neutral species, with its vibrations, and its single points in four functionals and with spin–orbit coupling, and its ions at that structure, its Hartree–Fock orbitals and its dipole in small fields, in PySCF (25 atoms): 1,044 s on 8 vCPUs (Intel Xeon).", "ωB97X-D3(BJ) single points of a neutral and its cation, with the neutral's Hartree–Fock orbitals and G0W0 levels, in PySCF (25 atoms): 159 s on 8 vCPUs (Intel Xeon)."]}